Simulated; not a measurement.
{"material": "amorphous Hf₂Y₂O₇ on InGaAs₂", "family": "amorphous insulators on silicon, germanium and other cubic channels", "design": {"channel": "InGaAs2", "host": "Hf", "guest": "Y", "share": 0.5, "nitrogen": 0}, "what": "one periodic stack of amorphous Hf₂Y₂O₇ and InGaAs₂(001), with two interfaces", "formula": "Ga24Hf24In24Y24As40O96", "method": "A stack is periodic, with two abrupt interfaces on InGaAs₂(001), and has no native oxide, interlayer, hydrogen or fixed charge. Both of the channel's faces end in Ga and In. The insulator has just enough extra anions to take the electrons of the faces' cut bonds. The channel is an unstrained, ordered cell of eight atoms, and not a random alloy. The insulator was melted and quenched between the faces by the learned potential PET-MAD, with every mass set to 25 u, under restraints that keep the channel whole, its back bonds free of anions, the anions apart and the film unpolarised. Then r²SCAN relaxed it for up to about eight steps at one k-point, with the channel's inner planes held, and lined up the two sides by the potentials at their atoms. The insulator's edges are medians over 6 cells of the glass alone, which PET-MAD quenched and r²SCAN relaxed. They are from PBE0 with 1/ε∞ of exact exchange, in one snapshot of PET-MAD's zero-point and 300 K vibrations. The channel's edges are HSE06's at r²SCAN's lattice, with the valence edge raised as spin–orbit coupling raises r²SCAN's. The code is our DFT code, but for the channel's lattice and spin–orbit shift and the glass's ε∞, which are VASP's.", "check_against_measurements": {"summary": "This method failed its check, against internal photoemission from one group on 12 channels and photoemission from seven groups on silicon. Between channels, a change in the insulator's conduction edge over the channel's valence edge was 0.68 eV off (root mean square), where 0.5 was allowed and predicting no change gives 0.70. A change of insulator was 0.69 eV off for electrons, against 0.64, and 0.87 for holes, against 0.92. Without silica, both were about twice as far off as predicting no change. Against internal photoemission, the conduction edges of insulators other than silica lay 0.5 eV too low on silicon, on average, and 0.5 eV too high on germanium. Barriers for holes were 0.7 eV too high on average, and Al₂O₃'s and HfO₂'s on silicon 0.9 to 2.3 eV too high. Nine of the alloy channels weren't compared, SiGe among them. The channel's gap, which the barrier for electrons subtracts, is unchecked, as are the density, the permittivity and the bonds.", "properties": {}}, "caveats": ["The potential feels no long-range field, and it sets where the ions near the interface end up, and so the interface's dipole. Melting eight pairs again in r²SCAN moved their mean barriers by up to 0.7 eV, and the standard errors leave that out.", "A stack has a gap if r²SCAN gives it over 0.3 eV at its one k-point. The others are averaged in, and the mean is unsound if they are the majority.", "By our own rule, a cell is partly crystallised if its cations' strongest Bragg peak is over half a perfect crystal's. Glassy ones have 0.15 to 0.4 of it, and some lie between.", "The hybrid's gaps of these glasses can miss those of real films by about 2 eV either way. Silica's is 9.9 eV against a measured 8.9 (Afanas'ev and Stesmans, 2000)."], "against_photoemission": "This very pair wasn't compared. In the check's HfO₂ on InGaAs₂, the insulator's conduction edge over the channel's valence edge is within 0.1 eV of one group's measured value, and the barrier for holes is 0.55 eV above what follows from that group's gap of the insulator. This design may miss by another amount.", "this_stack": {"electron_barrier_ev": 2.746, "hole_barrier_ev": 2.918, "r2scan_gap_at_one_k_point_ev": 1.472}, "mean_of_all_stacks": {"electron_barrier_ev": 2.88, "hole_barrier_ev": 2.784, "percent_with_a_gap": 100.0}, "partly_crystallised": false, "strongest_bragg_peak_of_the_cations": 0.272, "mean_atom_of_the_channel_faces": {"bonds_to_insulator_anions": 2.188, "bonds_to_insulator_cations": 0.062, "bonds_along_the_face": 0.0, "share_with_under_four_bonds": 0.062}, "largest_force_left_ev_angstrom": 0.047, "quench_ps": 13.8, "structure_from_learned_potential": {"lattice_angstrom": [[11.782, 0.0, 0.0], [0.0, 11.782, 0.0], [0.0, 0.0, 31.261]], "sites_fractional": [["Ga", 0.0264, 0.0572, 0.4786], ["In", 0.2547, 0.2363, 0.4867], ["Ga", 0.9951, 0.4929, 0.4671], ["In", 0.2807, 0.7915, 0.4568], ["Ga", 0.496, 0.9823, 0.4653], ["In", 0.7675, 0.2755, 0.4772], ["Ga", 0.5359, 0.5356, 0.4709], ["In", 0.7557, 0.7578, 0.4723], ["As", 0.1299, 0.3682, 0.4301], ["As", 0.3833, 0.1285, 0.4264], ["As", 0.1022, 0.8898, 0.4288], ["As", 0.3933, 0.6268, 0.4237], ["As", 0.6186, 0.3803, 0.4273], ["As", 0.8939, 0.1452, 0.4249], ["As", 0.6272, 0.8762, 0.4206], ["As", 0.8893, 0.6329, 0.424], ["Ga", 0.0076, 0.258, 0.3768], ["In", 0.2512, 0.0045, 0.3779], ["Ga", 0.003, 0.7546, 0.377], ["In", 0.2508, 0.4979, 0.3783], ["Ga", 0.4999, 0.2508, 0.3789], ["In", 0.7611, 0.0118, 0.3774], ["Ga", 0.5071, 0.7543, 0.3751], ["In", 0.7518, 0.5029, 0.3778], ["As", 0.1151, 0.125, 0.3298], ["As", 0.385, 0.375, 0.3298], ["As", 0.1151, 0.625, 0.3298], ["As", 0.385, 0.875, 0.3298], ["As", 0.6151, 0.125, 0.3298], ["As", 0.885, 0.375, 0.3298], ["As", 0.6151, 0.625, 0.3298], ["As", 0.885, 0.875, 0.3298], ["Ga", 0.0, 0.0, 0.2827], ["In", 0.25, 0.25, 0.2827], ["Ga", 0.0, 0.5, 0.2827], ["In", 0.25, 0.75, 0.2827], ["Ga", 0.5, 0.0, 0.2827], ["In", 0.75, 0.25, 0.2827], ["Ga", 0.5, 0.5, 0.2827], ["In", 0.75, 0.75, 0.2827], ["As", 0.1151, 0.375, 0.2355], ["As", 0.385, 0.125, 0.2355], ["As", 0.1151, 0.875, 0.2355], ["As", 0.385, 0.625, 0.2355], ["As", 0.6151, 0.375, 0.2355], ["As", 0.885, 0.125, 0.2355], ["As", 0.6151, 0.875, 0.2355], ["As", 0.885, 0.625, 0.2355], ["Ga", 0.0, 0.25, 0.1884], ["In", 0.25, 0.0, 0.1884], ["Ga", 0.0, 0.75, 0.1884], ["In", 0.25, 0.5, 0.1884], ["Ga", 0.5, 0.25, 0.1884], ["In", 0.75, 0.0, 0.1884], ["Ga", 0.5, 0.75, 0.1884], ["In", 0.75, 0.5, 0.1884], ["As", 0.1151, 0.125, 0.1413], ["As", 0.385, 0.375, 0.1413], ["As", 0.1151, 0.625, 0.1413], ["As", 0.385, 0.875, 0.1413], ["As", 0.6151, 0.125, 0.1413], ["As", 0.885, 0.375, 0.1413], ["As", 0.6151, 0.625, 0.1413], ["As", 0.885, 0.875, 0.1413], ["Ga", 0.0013, 0.9968, 0.092], ["In", 0.2564, 0.2425, 0.0951], ["Ga", 0.9975, 0.4986, 0.095], ["In", 0.2457, 0.7574, 0.0949], ["Ga", 0.5037, 0.9991, 0.0913], ["In", 0.7555, 0.2418, 0.0917], ["Ga", 0.5013, 0.4973, 0.0942], ["In", 0.7484, 0.7529, 0.0943], ["As", 0.1191, 0.3726, 0.0512], ["As", 0.3682, 0.1098, 0.0435], ["As", 0.1169, 0.872, 0.0422], ["As", 0.3831, 0.6317, 0.0505], ["As", 0.6139, 0.368, 0.0465], ["As", 0.8891, 0.1136, 0.0406], ["As", 0.6414, 0.8911, 0.0436], ["As", 0.8746, 0.6149, 0.0476], ["Ga", 0.0265, 0.2387, 0.0023], ["In", 0.2204, 0.0054, 0.983], ["Ga", 0.0018, 0.7255, 0.0024], ["In", 0.2338, 0.5153, 0.0049], ["Ga", 0.4646, 0.2633, 0.0045], ["In", 0.8171, 0.9673, 0.9775], ["Ga", 0.5199, 0.7525, 0.0102], ["In", 0.7293, 0.5067, 0.996], ["O", 0.6089, 0.6368, 0.712], ["O", 0.9474, 0.591, 0.7061], ["O", 0.2366, 0.5197, 0.5722], ["O", 0.4398, 0.8453, 0.9718], ["O", 0.3789, 0.0612, 0.5762], ["Y", 0.0323, 0.8227, 0.9041], ["O", 0.2812, 0.7175, 0.8584], ["O", 0.7273, 0.6755, 0.854], ["O", 0.8226, 0.513, 0.9378], ["O", 0.4974, 0.3278, 0.7664], ["O", 0.836, 0.4739, 0.8396], ["Y", 0.5844, 0.7425, 0.6535], ["Y", 0.6874, 0.9841, 0.77], ["O", 0.7946, 0.6723, 0.6411], ["O", 0.1251, 0.4427, 0.6684], ["Y", 0.9534, 0.7736, 0.7505], ["O", 0.5645, 0.5564, 0.6178], ["Hf", 0.4038, 0.1717, 0.7813], ["O", 0.9835, 0.3357, 0.7916], ["Y", 0.139, 0.6671, 0.5665], ["O", 0.5578, 0.0862, 0.8846], ["O", 0.7407, 0.4424, 0.5737], ["O", 0.4177, 0.2542, 0.5159], ["O", 0.7988, 0.181, 0.6103], ["O", 0.8477, 0.3686, 0.6669], ["Y", 0.7409, 0.1161, 0.887], ["O", 0.7836, 0.1817, 0.7639], ["Hf", 0.9573, 0.0978, 0.7331], ["Y", 0.7544, 0.5274, 0.6996], ["O", 0.0731, 0.009, 0.698], ["O", 0.1421, 0.8054, 0.7672], ["O", 0.5047, 0.5077, 0.5287], ["Hf", 0.4765, 0.5139, 0.9519], ["Hf", 0.5176, 0.1592, 0.5534], ["O", 0.7522, 0.9839, 0.8391], ["O", 0.3964, 0.1995, 0.8443], ["O", 0.6046, 0.8338, 0.7976], ["O", 0.5571, 0.1146, 0.7575], ["O", 0.9836, 0.3337, 0.9567], ["O", 0.1535, 0.6969, 0.6494], ["Y", 0.6947, 0.5, 0.8859], ["Hf", 0.9535, 0.2283, 0.6384], ["O", 0.6759, 0.9476, 0.9334], ["O", 0.3184, 0.027, 0.7971], ["O", 0.9473, 0.8118, 0.8358], ["O", 0.08, 0.9963, 0.8773], ["O", 0.3256, 0.9018, 0.6949], ["O", 0.9273, 0.8235, 0.9628], ["O", 0.604, 0.4104, 0.9379], ["O", 0.1575, 0.0969, 0.5073], ["Y", 0.7683, 0.0475, 0.5487], ["O", 0.8162, 0.6308, 0.5498], ["Y", 0.4555, 0.8906, 0.5608], ["Hf", 0.7213, 0.0467, 0.6496], ["O", 0.0798, 0.5927, 0.9729], ["O", 0.815, 0.9359, 0.6116], ["O", 0.9859, 0.6386, 0.8898], ["Hf", 0.5053, 0.0062, 0.9357], ["O", 0.5214, 0.2914, 0.5939], ["O", 0.9837, 0.3428, 0.5887], ["Hf", 0.9693, 0.669, 0.6497], ["O", 0.0238, 0.2413, 0.704], ["Y", 0.2121, 0.9732, 0.7435], ["Y", 0.0222, 0.1959, 0.9062], ["Y", 0.4593, 0.0215, 0.6775], ["O", 0.8799, 0.0764, 0.6747], ["O", 0.6787, 0.2041, 0.5276], ["Y", 0.6246, 0.6609, 0.7829], ["Y", 0.5082, 0.2704, 0.8921], ["Hf", 0.6387, 0.2711, 0.7344], ["O", 0.4706, 0.8712, 0.8894], ["O", 0.1564, 0.2177, 0.8558], ["O", 0.0338, 0.6156, 0.7961], ["O", 0.0117, 0.0885, 0.6054], ["O", 0.9601, 0.8161, 0.6828], ["Hf", 0.9909, 0.495, 0.9278], ["Hf", 0.008, 0.9465, 0.641], ["Y", 0.2603, 0.0679, 0.8613], ["Hf", 0.9059, 0.4791, 0.5564], ["O", 0.3565, 0.4434, 0.712], ["O", 0.5085, 0.1776, 0.9569], ["Hf", 0.3417, 0.7941, 0.9217], ["O", 0.3849, 0.3988, 0.9868], ["O", 0.3843, 0.6489, 0.665], ["Y", 0.2223, 0.5798, 0.6996], ["Hf", 0.2884, 0.8093, 0.64], ["O", 0.4012, 0.4259, 0.8971], ["Hf", 0.6424, 0.5811, 0.5595], ["O", 0.6041, 0.402, 0.6856], ["O", 0.344, 0.6258, 0.9349], ["O", 0.536, 0.6071, 0.8943], ["O", 0.8842, 0.4037, 0.4977], ["Y", 0.9474, 0.9996, 0.8274], ["O", 0.9819, 0.7868, 0.5968], ["Hf", 0.8101, 0.7827, 0.5806], ["Y", 0.2265, 0.2908, 0.6984], ["O", 0.1886, 0.8397, 0.9399], ["Y", 0.3856, 0.3967, 0.562], ["O", 0.2196, 0.2949, 0.5555], ["O", 0.0344, 0.5624, 0.5182], ["O", 0.4793, 0.5421, 0.811], ["O", 0.5639, 0.0093, 0.5182], ["Hf", 0.4595, 0.4904, 0.6623], ["O", 0.3412, 0.4023, 0.6324], ["O", 0.873, 0.952, 0.7586], ["O", 0.0665, 0.0697, 0.7801], ["O", 0.158, 0.4425, 0.7507], ["O", 0.6411, 0.6366, 0.4944], ["O", 0.4561, 0.8664, 0.6314], ["O", 0.7894, 0.8603, 0.525], ["O", 0.7527, 0.3998, 0.7562], ["Y", 0.685, 0.3212, 0.6244], ["Hf", 0.8212, 0.3147, 0.8132], ["Y", 0.1902, 0.1118, 0.5806], ["O", 0.3013, 0.6223, 0.7619], ["O", 0.5867, 0.6225, 0.9837], ["O", 0.3944, 0.88, 0.492], ["O", 0.117, 0.1445, 0.9672], ["O", 0.3362, 0.1382, 0.7157], ["O", 0.6308, 0.7518, 0.5821], ["O", 0.2982, 0.7779, 0.5758], ["Hf", 0.3594, 0.4487, 0.7754], ["O", 0.8092, 0.6667, 0.7724], ["Hf", 0.1907, 0.6749, 0.8038], ["O", 0.1532, 0.2404, 0.6342], ["Y", 0.645, 0.8421, 0.8677], ["O", 0.8794, 0.0804, 0.9301], ["Y", 0.9887, 0.4149, 0.7265], ["Hf", 0.3876, 0.5693, 0.8658], ["O", 0.917, 0.0692, 0.5169], ["O", 0.3291, 0.0157, 0.9271], ["Hf", 0.1457, 0.4016, 0.6048], ["O", 0.6063, 0.0517, 0.6014], ["O", 0.8908, 0.1857, 0.8504], ["O", 0.1727, 0.9337, 0.623], ["O", 0.2754, 0.2941, 0.7806], ["Hf", 0.1333, 0.3588, 0.8223], ["O", 0.636, 0.1783, 0.6791], ["O", 0.2518, 0.4949, 0.8287], ["O", 0.6838, 0.3011, 0.8589], ["O", 0.6312, 0.9358, 0.689], ["O", 0.0552, 0.4056, 0.8788], ["Hf", 0.892, 0.6407, 0.8339], ["O", 0.0162, 0.5534, 0.6021]]}, "structure_after_r2scan": {"lattice_angstrom": [[11.782, 0.0, 0.0], [0.0, 11.782, 0.0], [0.0, 0.0, 31.261]], "sites_fractional": [["Ga", 0.0196, 0.0515, 0.4783], ["In", 0.2492, 0.2367, 0.4884], ["Ga", 0.9911, 0.4914, 0.4672], ["In", 0.275, 0.7867, 0.4575], ["Ga", 0.4903, 0.976, 0.4646], ["In", 0.7594, 0.2775, 0.4765], ["Ga", 0.5278, 0.5313, 0.4691], ["In", 0.7485, 0.7504, 0.4732], ["As", 0.1269, 0.3668, 0.4305], ["As", 0.3804, 0.1276, 0.4274], ["As", 0.0998, 0.8866, 0.4282], ["As", 0.3896, 0.6273, 0.4223], ["As", 0.6126, 0.3779, 0.4259], ["As", 0.8905, 0.1465, 0.4261], ["As", 0.6243, 0.8718, 0.4205], ["As", 0.8873, 0.6324, 0.4243], ["Ga", 0.0057, 0.257, 0.3773], ["In", 0.2504, 0.0032, 0.3784], ["Ga", 0.0017, 0.7528, 0.3769], ["In", 0.2481, 0.4958, 0.3784], ["Ga", 0.4965, 0.247, 0.3785], ["In", 0.7596, 0.0101, 0.3784], ["Ga", 0.5052, 0.753, 0.3746], ["In", 0.7503, 0.5014, 0.3782], ["As", 0.1151, 0.125, 0.3298], ["As", 0.385, 0.375, 0.3298], ["As", 0.1151, 0.625, 0.3298], ["As", 0.385, 0.875, 0.3298], ["As", 0.6151, 0.125, 0.3298], ["As", 0.885, 0.375, 0.3298], ["As", 0.6151, 0.625, 0.3298], ["As", 0.885, 0.875, 0.3298], ["Ga", 0.0, 0.0, 0.2827], ["In", 0.25, 0.25, 0.2827], ["Ga", 0.0, 0.5, 0.2827], ["In", 0.25, 0.75, 0.2827], ["Ga", 0.5, 0.0, 0.2827], ["In", 0.75, 0.25, 0.2827], ["Ga", 0.5, 0.5, 0.2827], ["In", 0.75, 0.75, 0.2827], ["As", 0.1151, 0.375, 0.2355], ["As", 0.385, 0.125, 0.2355], ["As", 0.1151, 0.875, 0.2355], ["As", 0.385, 0.625, 0.2355], ["As", 0.6151, 0.375, 0.2355], ["As", 0.885, 0.125, 0.2355], ["As", 0.6151, 0.875, 0.2355], ["As", 0.885, 0.625, 0.2355], ["Ga", 0.0, 0.25, 0.1884], ["In", 0.25, 0.0, 0.1884], ["Ga", 0.0, 0.75, 0.1884], ["In", 0.25, 0.5, 0.1884], ["Ga", 0.5, 0.25, 0.1884], ["In", 0.75, 0.0, 0.1884], ["Ga", 0.5, 0.75, 0.1884], ["In", 0.75, 0.5, 0.1884], ["As", 0.1151, 0.125, 0.1413], ["As", 0.385, 0.375, 0.1413], ["As", 0.1151, 0.625, 0.1413], ["As", 0.385, 0.875, 0.1413], ["As", 0.6151, 0.125, 0.1413], ["As", 0.885, 0.375, 0.1413], ["As", 0.6151, 0.625, 0.1413], ["As", 0.885, 0.875, 0.1413], ["Ga", 0.9989, 0.9979, 0.0917], ["In", 0.2533, 0.2462, 0.0942], ["Ga", 0.9979, 0.4983, 0.0946], ["In", 0.2446, 0.7579, 0.0944], ["Ga", 0.5008, 0.0002, 0.0915], ["In", 0.7553, 0.2419, 0.092], ["Ga", 0.5001, 0.4964, 0.0939], ["In", 0.7464, 0.7551, 0.0943], ["As", 0.1183, 0.3778, 0.0486], ["As", 0.3629, 0.1052, 0.0444], ["As", 0.1112, 0.8701, 0.0416], ["As", 0.3769, 0.6256, 0.0507], ["As", 0.6112, 0.3647, 0.0466], ["As", 0.8827, 0.1115, 0.0413], ["As", 0.6347, 0.8888, 0.0424], ["As", 0.8703, 0.6139, 0.0485], ["Ga", 0.0169, 0.2403, 0.0036], ["In", 0.2093, 0.0072, 0.9832], ["Ga", 0.9913, 0.7256, 0.0021], ["In", 0.2251, 0.5237, 0.9994], ["Ga", 0.4629, 0.2553, 0.0053], ["In", 0.8, 0.962, 0.9779], ["Ga", 0.5106, 0.7469, 0.0106], ["In", 0.7228, 0.5088, 0.9979], ["O", 0.589, 0.629, 0.7114], ["O", 0.9373, 0.5867, 0.7078], ["O", 0.2295, 0.5172, 0.5744], ["O", 0.4264, 0.8361, 0.9716], ["O", 0.366, 0.0598, 0.57], ["Y", 0.0206, 0.8146, 0.9037], ["O", 0.2598, 0.699, 0.8613], ["O", 0.6997, 0.6691, 0.8523], ["O", 0.803, 0.5086, 0.9372], ["O", 0.4762, 0.3144, 0.7674], ["O", 0.8129, 0.4684, 0.8401], ["Y", 0.5672, 0.7522, 0.658], ["Y", 0.6712, 0.9816, 0.7696], ["O", 0.7845, 0.6625, 0.6435], ["O", 0.1121, 0.4388, 0.6691], ["Y", 0.9354, 0.7661, 0.7511], ["O", 0.5412, 0.5123, 0.611], ["Hf", 0.3807, 0.161, 0.7826], ["O", 0.9623, 0.3273, 0.7913], ["Y", 0.1306, 0.6636, 0.5671], ["O", 0.5378, 0.0745, 0.8836], ["O", 0.7325, 0.4323, 0.5711], ["O", 0.4129, 0.26, 0.5151], ["O", 0.783, 0.1794, 0.6113], ["O", 0.8361, 0.3666, 0.6678], ["Y", 0.7208, 0.1092, 0.8877], ["O", 0.7409, 0.1767, 0.7697], ["Hf", 0.9542, 0.0832, 0.7305], ["Y", 0.7433, 0.5266, 0.7028], ["O", 0.0642, 0.9965, 0.6975], ["O", 0.1229, 0.7928, 0.7695], ["O", 0.4925, 0.5028, 0.5259], ["Hf", 0.4645, 0.5038, 0.9544], ["Hf", 0.5086, 0.1553, 0.5501], ["O", 0.7338, 0.9776, 0.8389], ["O", 0.3756, 0.1926, 0.8452], ["O", 0.5851, 0.8295, 0.7962], ["O", 0.5245, 0.0942, 0.7525], ["O", 0.968, 0.3333, 0.9582], ["O", 0.1435, 0.6932, 0.6506], ["Y", 0.6722, 0.4939, 0.8856], ["Hf", 0.9381, 0.225, 0.6381], ["O", 0.6592, 0.9396, 0.9322], ["O", 0.2991, 0.0161, 0.7998], ["O", 0.9251, 0.8052, 0.8348], ["O", 0.0584, 0.9881, 0.8783], ["O", 0.314, 0.8902, 0.6987], ["O", 0.918, 0.823, 0.9626], ["O", 0.5858, 0.4014, 0.9365], ["O", 0.1463, 0.0999, 0.5076], ["Y", 0.7567, 0.0357, 0.5465], ["O", 0.8061, 0.6246, 0.5517], ["Y", 0.4452, 0.8918, 0.5618], ["Hf", 0.7056, 0.0446, 0.6477], ["O", 0.0613, 0.5949, 0.9708], ["O", 0.8047, 0.9303, 0.612], ["O", 0.9633, 0.633, 0.8888], ["Hf", 0.4876, 0.9983, 0.936], ["O", 0.5112, 0.2745, 0.5945], ["O", 0.9736, 0.338, 0.5889], ["Hf", 0.9595, 0.6619, 0.6509], ["O", 0.0109, 0.2334, 0.7036], ["Y", 0.1976, 0.9574, 0.7464], ["Y", 0.0005, 0.1922, 0.9081], ["Y", 0.4461, 0.0192, 0.6865], ["O", 0.8648, 0.0692, 0.6747], ["O", 0.6735, 0.1967, 0.5251], ["Y", 0.6021, 0.6556, 0.7833], ["Y", 0.4894, 0.2598, 0.8935], ["Hf", 0.6171, 0.2666, 0.7348], ["O", 0.4452, 0.8647, 0.8896], ["O", 0.1334, 0.2084, 0.857], ["O", 0.0106, 0.6059, 0.7969], ["O", 0.9983, 0.0849, 0.6059], ["O", 0.9476, 0.81, 0.6833], ["Hf", 0.9712, 0.4916, 0.928], ["Hf", 0.9911, 0.9385, 0.639], ["Y", 0.2412, 0.0606, 0.8641], ["Hf", 0.8976, 0.4749, 0.5562], ["O", 0.3449, 0.4394, 0.7134], ["O", 0.5091, 0.1676, 0.9581], ["Hf", 0.3295, 0.7726, 0.9228], ["O", 0.38, 0.3877, 0.9895], ["O", 0.3778, 0.6474, 0.6643], ["Y", 0.2114, 0.5753, 0.7002], ["Hf", 0.2756, 0.8094, 0.6405], ["O", 0.3803, 0.4131, 0.9], ["Hf", 0.6309, 0.5695, 0.5585], ["O", 0.591, 0.3984, 0.6871], ["O", 0.3151, 0.6055, 0.9427], ["O", 0.5044, 0.6058, 0.8975], ["O", 0.8801, 0.4014, 0.4968], ["Y", 0.9282, 0.995, 0.8275], ["O", 0.9684, 0.7809, 0.5984], ["Hf", 0.7929, 0.7727, 0.584], ["Y", 0.2137, 0.2852, 0.6973], ["O", 0.1836, 0.8385, 0.9366], ["Y", 0.383, 0.3958, 0.5655], ["O", 0.2137, 0.2926, 0.5567], ["O", 0.0275, 0.5594, 0.5188], ["O", 0.4592, 0.5274, 0.8135], ["O", 0.5586, 0.0036, 0.517], ["Hf", 0.4487, 0.4883, 0.6638], ["O", 0.328, 0.3951, 0.6355], ["O", 0.8572, 0.9497, 0.7582], ["O", 0.0532, 0.0581, 0.7807], ["O", 0.1451, 0.4377, 0.7513], ["O", 0.6387, 0.6238, 0.4936], ["O", 0.4405, 0.8729, 0.6332], ["O", 0.7625, 0.8468, 0.5284], ["O", 0.733, 0.3931, 0.7569], ["Y", 0.6689, 0.3239, 0.6248], ["Hf", 0.7978, 0.3073, 0.8137], ["Y", 0.1783, 0.1085, 0.5805], ["O", 0.2835, 0.6136, 0.7642], ["O", 0.5779, 0.6162, 0.9838], ["O", 0.3904, 0.8741, 0.4918], ["O", 0.1016, 0.1431, 0.9677], ["O", 0.3119, 0.129, 0.7178], ["O", 0.6154, 0.7326, 0.5877], ["O", 0.2878, 0.7759, 0.5768], ["Hf", 0.3375, 0.4369, 0.7764], ["O", 0.7861, 0.6574, 0.7704], ["Hf", 0.1689, 0.6601, 0.8057], ["O", 0.1423, 0.2357, 0.6343], ["Y", 0.6215, 0.8406, 0.8663], ["O", 0.8574, 0.0806, 0.9322], ["Y", 0.9767, 0.4079, 0.7265], ["Hf", 0.3648, 0.551, 0.867], ["O", 0.9115, 0.0311, 0.5163], ["O", 0.3168, 0.0336, 0.9299], ["Hf", 0.1372, 0.3975, 0.6053], ["O", 0.5981, 0.0398, 0.5979], ["O", 0.8706, 0.1792, 0.8511], ["O", 0.1594, 0.9299, 0.6226], ["O", 0.2536, 0.2834, 0.7814], ["Hf", 0.1104, 0.3474, 0.8234], ["O", 0.6192, 0.172, 0.6793], ["O", 0.2291, 0.4825, 0.8298], ["O", 0.6628, 0.295, 0.8597], ["O", 0.6214, 0.9271, 0.6889], ["O", 0.0332, 0.3999, 0.8789], ["Hf", 0.8687, 0.6349, 0.8337], ["O", 0.0073, 0.5486, 0.6023]]}, "definitions": "The barrier for holes is the channel's valence edge less the insulator's, and that for electrons is the insulator's conduction edge less the channel's. By our own rule, the glass's valence edge passes over one filled level for every 20 anions, which in oxides usually puts it 0.2 to 0.7 eV under the highest, and with nitrogen can put it further. Its conduction edge passes over up to as many empty levels that are spread over fewer than ten atoms.", "run_times": ["r²SCAN and HSE06 on the channel's crystal in our DFT code (8 atoms): 279 s on 16 vCPUs (AMD EPYC).", "melt, quench and vibrations of the glass with PET-MAD, 6 runs (99 atoms): 831 to 927 s each on 4 vCPUs (Intel Xeon).", "r²SCAN relaxation of the glass in our DFT code, 6 runs (99 atoms): 112 to 301 s each on 16 vCPUs (AMD EPYC, Intel Xeon).", "levels of the glass in our DFT code, once with HSE06 and twice with dielectric-dependent PBE0, 6 runs (99 atoms): 342 to 863 s each on 16 vCPUs (AMD EPYC, Intel Xeon).", "melt and quench of the insulator on the channel with PET-MAD, 10 runs (232 atoms): 540 to 1,072 s each on 16 vCPUs (AMD EPYC, Intel Xeon).", "r²SCAN relaxation of the stack in our DFT code, 10 runs (232 atoms): 358 to 1,232 s each on 16 vCPUs (AMD EPYC, Intel Xeon)."]}